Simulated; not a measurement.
{"series": "dissociative adsorption, as the crystal changes (reaction: SiH₂Cl₂(g) → SiH₂Cl* + Cl*; face: (000-1)-2×2 with metal adatoms; cover of the other sites: none; site: an adatom and the nearest rest atom)", "what_changes": "the crystal", "about": "These values are gathered from the members' own records, and the series may have further members that aren't given here. A pair of members is compared in the methods that have both. The methods disagree on it if two put it in opposite orders, each by more than any stated margin, and it's otherwise too close to tell if one is within that margin. Signs are counted likewise. A percentage is null where the mean size is within the margin. Agreement between methods doesn't show that they're right.", "quantities": [{"quantity": "the adsorption energy, in eV", "methods_and_checks": ["Plane-wave PAW DFT on slabs in the DFT code, with no zero-point terms. A learned potential proposed the structures, r²SCAN+rVV10 converged them, and any other method is a single point on those. This sort of step missed our check against measurements. Against 3 measured activation energies of hydrides' and HCl's sticking on Si(001) and Ge(001), with zero-point terms added and the lowest of our mechanisms for each, r²SCAN+rVV10 was off by 0.33 eV on average (98% of their mean size), and too low in each. On the same structures the error was 0.26 eV (77%) in HSE06-D3(BJ), 0.21 eV (62%) in rev-vdW-DF2, 0.19 eV (57%) in RPBE. An apparent activation energy of sticking is only a rough measure of the saddle's energy from the gas. RPBE has no dispersion term, so can put a state that dispersion binds, as it does a large adsorbed molecule, far too high. The methods' agreement is therefore also counted without it."], "members": [{"member": "AlN, at an adatom and the nearest rest atom (bare Al and bare N)", "r²SCAN+rVV10": -1.17, "HSE06-D3(BJ)": -1.45, "rev-vdW-DF2": -1.06, "RPBE": -0.39, "ωB97M-V": -1.26}, {"member": "GaN, at an adatom and the nearest rest atom (bare Ga and bare N)", "r²SCAN+rVV10": -0.82, "HSE06-D3(BJ)": -1.06, "rev-vdW-DF2": -0.65, "RPBE": 0.02}], "agreement": {"margin": 0.03, "all methods but RPBE": {"on_each_member's_sign": {"agree": 2, "disagree": 0}, "on_each_pair's_order": {"agree": 1, "disagree": 0}}, "all methods": {"on_each_member's_sign": {"agree": 1, "disagree": 0, "too_close_to_tell": 1}, "on_each_pair's_order": {"agree": 1, "disagree": 0}}, "HSE06-D3(BJ) against r²SCAN+rVV10": {"on_each_member's_sign": {"agree": 2, "disagree": 0}, "on_each_pair's_order": {"agree": 1, "disagree": 0}, "mean_difference": -0.26, "mean_absolute_difference_as_percent_of_the_mean_size": 26.1, "mean_absolute_difference_in_changes_between_members_as_percent_of_their_mean_size": 11.4}, "rev-vdW-DF2 against r²SCAN+rVV10": {"on_each_member's_sign": {"agree": 2, "disagree": 0}, "on_each_pair's_order": {"agree": 1, "disagree": 0}, "mean_difference": 0.14, "mean_absolute_difference_as_percent_of_the_mean_size": 14.1, "mean_absolute_difference_in_changes_between_members_as_percent_of_their_mean_size": 17.1}, "RPBE against r²SCAN+rVV10": {"on_each_member's_sign": {"agree": 1, "disagree": 0, "too_close_to_tell": 1}, "on_each_pair's_order": {"agree": 1, "disagree": 0}, "mean_difference": 0.81, "mean_absolute_difference_as_percent_of_the_mean_size": 81.4, "mean_absolute_difference_in_changes_between_members_as_percent_of_their_mean_size": 17.1}}}, {"quantity": "the reaction energy, in eV", "methods_and_checks": ["Plane-wave PAW DFT on slabs in the DFT code, with no zero-point terms. A learned potential proposed the structures, r²SCAN+rVV10 converged them, and any other method is a single point on those. This sort of step missed our check against measurements. Against 3 measured activation energies of hydrides' and HCl's sticking on Si(001) and Ge(001), with zero-point terms added and the lowest of our mechanisms for each, r²SCAN+rVV10 was off by 0.33 eV on average (98% of their mean size), and too low in each. On the same structures the error was 0.26 eV (77%) in HSE06-D3(BJ), 0.21 eV (62%) in rev-vdW-DF2, 0.19 eV (57%) in RPBE. An apparent activation energy of sticking is only a rough measure of the saddle's energy from the gas. RPBE has no dispersion term, so can put a state that dispersion binds, as it does a large adsorbed molecule, far too high. The methods' agreement is therefore also counted without it."], "members": [{"member": "AlN, at an adatom and the nearest rest atom (bare Al and bare N)", "r²SCAN+rVV10": -4.37, "HSE06-D3(BJ)": -4.77, "rev-vdW-DF2": -4.04, "RPBE": -3.28, "ωB97M-V": -4.62}, {"member": "GaN, at an adatom and the nearest rest atom (bare Ga and bare N)", "r²SCAN+rVV10": -3.72, "HSE06-D3(BJ)": -4.17, "rev-vdW-DF2": -3.32, "RPBE": -2.5}], "agreement": {"margin": 0.03, "all methods but RPBE": {"on_each_member's_sign": {"agree": 2, "disagree": 0}, "on_each_pair's_order": {"agree": 1, "disagree": 0}}, "all methods": {"on_each_member's_sign": {"agree": 2, "disagree": 0}, "on_each_pair's_order": {"agree": 1, "disagree": 0}}, "HSE06-D3(BJ) against r²SCAN+rVV10": {"on_each_member's_sign": {"agree": 2, "disagree": 0}, "on_each_pair's_order": {"agree": 1, "disagree": 0}, "mean_difference": -0.425, "mean_absolute_difference_as_percent_of_the_mean_size": 10.5, "mean_absolute_difference_in_changes_between_members_as_percent_of_their_mean_size": 7.7}, "rev-vdW-DF2 against r²SCAN+rVV10": {"on_each_member's_sign": {"agree": 2, "disagree": 0}, "on_each_pair's_order": {"agree": 1, "disagree": 0}, "mean_difference": 0.365, "mean_absolute_difference_as_percent_of_the_mean_size": 9.0, "mean_absolute_difference_in_changes_between_members_as_percent_of_their_mean_size": 10.8}, "RPBE against r²SCAN+rVV10": {"on_each_member's_sign": {"agree": 2, "disagree": 0}, "on_each_pair's_order": {"agree": 1, "disagree": 0}, "mean_difference": 1.16, "mean_absolute_difference_as_percent_of_the_mean_size": 28.6, "mean_absolute_difference_in_changes_between_members_as_percent_of_their_mean_size": 20.0}}}]}